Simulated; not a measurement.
{"formula": "KCl", "space_group": "Fm-3m", "property": "sound speeds, the Debye temperature, and rough estimates of the thermal conductivity", "method": {"name": "Christoffel's equation for sound, starting from the crystal as relaxed in optB88-vdW", "program": "VASP 6.6.1", "run_in": "optB88-vdW", "by_quantity": ["Debye temperature, longitudinal speed of sound, transverse speed of sound: optB88-vdW, from the elastic constants"], "in_general": "The elastic constants, from strained cells in the ground state's own method, give the speeds and the Debye temperature. Cahill's model gives the conductivity of a glass, and Slack's formula a rough one for the crystal, with no scattering calculated and the anharmonicity guessed from Poisson's ratio. In our test on 51 measured crystals, with r²SCAN's elastic constants, Slack's was typically off by a factor of 2.6, either way. The ground state's own program gives the stresses. Our own scripts fit the elastic constants to them, and apply the published formulas."}, "structure": {"cell": {"a": 6.248}, "sites": [["K", "4a", 0, 0, 0], ["Cl", "4b", 0.5, 0.5, 0.5]], "relaxed_in": "optB88-vdW", "starting_structure": "a measured one from the Crystallography Open Database"}, "values": {"longitudinal_sound_speed_of_a_polycrystal_in_km/s": 4.13, "shear_sound_speed_of_a_polycrystal_in_km/s": 2.3, "Debye_mean_of_the_sound_speeds_in_km/s": 2.44, "highest_sound_speed_in_any_direction_in_km/s": 5.01, "lowest_sound_speed_in_any_direction_in_km/s": 1.73, "acoustic_impedance_of_a_polycrystal_in_MRayl": 8.4, "Debye_temperature_from_the_elastic_constants_in_K": 232, "least_lattice_thermal_conductivity_at_300_K_by_Cahill's_model_in_W/(m_K)": 0.48, "lattice_thermal_conductivity_at_300_K_by_Slack's_formula_in_W/(m_K)": 3.6}, "notes_on_the_results": {"notes": ["Sound, from the elastic constants by VASP's optB88-vdW: in a polycrystal 4.13 km/s lengthwise and 2.30 in shear, from a bulk modulus of 20.4 GPa, a shear modulus of 10.7 GPa and a density of 2.03 g/cm³. Its acoustic impedance is 8.4 MRayl.", "The three waves' speeds in km/s are 5.01, 1.73 and 1.73 along a. Over all directions they range from 1.73 to 5.01.", "Debye temperature: 232 K, from a mean speed of 2.44 km/s, which is over the single crystal's directions and weights the slowest waves most.", "Cahill's model gives 0.48 W/(m K) at 300 K for the conductivity that its lattice would have as a glass, which is roughly the least that it could have.", "Slack's formula gives 3.6 W/(m K) at 300 K, for 2 atoms in the primitive cell and a Grüneisen parameter of 1.64, which is only guessed from Poisson's ratio, 0.28. No scattering of phonons was calculated."]}, "run_times": {"this_calculation": ["The learned potential PET-OMat, finite-difference Hessian to precondition DFT's relaxation, 2 runs (2 atoms): 1 s each on 4 vCPUs (AMD EPYC).", "VASP, optB88-vdW relaxation in a fixed cell for the elastic constants, 2 runs (2 atoms, 7×7×7 k-mesh, 1 step): 20 s each on 16 vCPUs (AMD EPYC).", "Together these used 11 vCPU-minutes."]}}